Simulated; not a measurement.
{"formula": "MgNi3C", "space_group": "Pm-3m", "property": "magnetic ordering temperature, exchange couplings and magnons", "method": {"name": "r²SCAN linear response, with a classical Monte Carlo", "program": "The DFT code and UppASD 6.0.2"}, "notes": ["The spins are turned slightly, with all the electrons free to relax, and the energy is mapped on E = −Σ J e·e over pairs of unit vectors, so a positive J favours parallel spins.", "The Curie–Weiss temperature is much rougher than an ordering temperature, and can have the wrong sign where couplings compete.", "A coupling's neighbours are the number of such pairs that an atom of its first site has, on average."], "caution": "Some of these results are doubtful; see the notes after them.", "values": {"curie_temperature_K": 31, "mean_field_temperature_K": 38, "curie_weiss_temperature_K": 38, "model_keeps_the_order": true, "magnon_bandwidth_meV": 152, "spin_wave_stiffness_meV_Å2": 167, "exchange_stiffness_pJ_per_m": 0.7, "mean_spins_with_what_they_induce_μB": {"Ni": 0.19}, "chief_couplings": [{"pair": "Ni–Ni", "distance_Å": 2.68, "neighbours": 8, "J_meV": 0.1}, {"pair": "Ni–Ni", "distance_Å": 3.78, "neighbours": 2, "J_meV": 1.17}, {"pair": "Ni–Ni", "distance_Å": 3.78, "neighbours": 4, "J_meV": 0.74}, {"pair": "Ni–Ni", "distance_Å": 5.35, "neighbours": 8, "J_meV": 0.43}, {"pair": "Ni–Ni", "distance_Å": 5.35, "neighbours": 4, "J_meV": 0.3}, {"pair": "Ni–Ni", "distance_Å": 5.98, "neighbours": 16, "J_meV": 0.06}, {"pair": "Ni–Ni", "distance_Å": 6.55, "neighbours": 8, "J_meV": -0.06}, {"pair": "Ni–Ni", "distance_Å": 7.08, "neighbours": 32, "J_meV": 0.04}]}, "structure": {"cell": {"a": 3.784}, "sites": [["Mg", "1a", 0, 0, 0], ["Ni", "3c", 0, 0.5, 0.5], ["C", "1b", 0.5, 0.5, 0.5]], "relaxed_in": "r²SCAN", "starting_structure": "a calculated one from the Materials Project"}, "measured": ["Measurements find no magnetic order (quoted by Mizoguchi et al., arXiv:1103.0597, 2011)."], "ground_state": {"method": "r²SCAN", "program": "dft", "energy_above_hull_meV_per_atom": 53, "magnetic_order": "ferromagnetic", "kind_of_order_is_decided_in_this_method": false}, "notes_on_the_results": {"notes": ["No d or f shell in it has a moment of over 0.25 μB, so the model takes the atoms with the largest moments for its spins. Such moments needn't act as rigid spins, so its temperatures may be far off.", "In this calculation it is a metal.", "All of one atom's couplings add up to: Ni +9.89 meV. The model fades them out between 12 and 24 Å, and each sum is of the faded ones, though the chief couplings are given whole. Couplings that aren't listed change these sums markedly.", "In the model this order is stable against every small turn, so no spiral, canting or other order lies lower.", "Moments this small change their size as they turn, which the model leaves out, so the temperatures may be wrong by a factor of two or more. Couplings that oppose this order cancel 35% of those that favour it. The Monte Carlo's figure is sensitive to errors in that share.", "The magnons are from linear spin-wave theory without anisotropy. The higher magnons would be broadened by the electrons' spin flips. The model holds these small moments at a fixed size, so its magnons may be far off.", "The response is on a k-mesh of 1,458 points, with a smearing of 0.1 eV.", "A metal's distant couplings converge slowly. In our test on 142 metals of up to 16 atoms, by the force theorem, a k-mesh 1.5 times as fine, with the couplings faded out by 36 Å, changed the mean-field temperature by a median 1%. It changed those stiffnesses and magnon speeds that we would give as values by a median 3%, and one in ten by over 14%, and it reversed the order's stability against small turns in 9 of the metals.", "The remaining notes are on the crystal's structure and ground state.", "The magnetic order is undecided, since the lowest states are too close to rank with confidence. DFT often gives a metal weak moments that the real one lacks, so this one's may not be real."]}, "run_times": {"this_property": ["r²SCAN single point (5 atoms, 256 k-points, spin-polarised, light settings): 3 s on 4 vCPUs (AMD EPYC).", "r²SCAN single point with exchange couplings (5 atoms, 1,458 k-points, spin-polarised): 4.2 min on 4 vCPUs (Intel Xeon).", "UppASD, classical Heisenberg Monte Carlo temperature scan with the model's ground state and spin waves (3 spins and 4,734 couplings per cell, supercells of some thousands of spins): 8.0 min on 4 vCPUs (AMD EPYC).", "Together these used 49 vCPU-minutes."]}}